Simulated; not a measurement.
{"formula": "RbTl2Rh3F12", "space_group": "R-3m", "property": "band gap under pressure", "method": {"name": "r²SCAN, from cells of slightly less and more volume with the shape and atoms relaxed, at 0 K", "program": "dft", "known_error": "In our tests of r²SCAN on nine mostly stiff crystals without moments, the gap's dE/d ln V was on average 1.0 eV from the measured one and its dE/dP 7 meV per GPa, though a soft crystal's error per GPa can be many times that."}, "notes": ["The slopes leave out spin–orbit coupling, which can change them.", "The remaining notes are on the crystal's structure and ground state.", "In our tests on compounds of Rh, Ir, Pd, Pt or Au with oxygen or a halogen, the gap in r²SCAN was typically 30 to 50% narrower than HSE06's, which may itself be too wide."], "values": {"gap_slope_with_pressure_meV_per_GPa": 38.6, "gap_slope_with_log_volume_eV": -1.17, "least_direct_gap_slope_with_log_volume_eV": -1.17, "hydrostatic_bulk_modulus_GPa": 30.3}, "structure": {"cell": {"a": 7.377, "c": 18.609}, "sites": [["Rb", "3a", 0, 0, 0], ["Tl", "6c", 0, 0, 0.3687], ["Rh", "9d", 0.5, 0, 0.5], ["F", "18h", 0.1323, 0.8677, 0.1434], ["F", "18h", 0.1356, 0.8644, 0.7299]], "relaxed_in": "r²SCAN", "starting_structure": "a calculated one from the Alexandria database"}, "ground_state": {"method": "r²SCAN", "program": "dft", "energy_above_hull_meV_per_atom": 6, "band_gap_eV": 1.44, "band_gap_with_spin_orbit_eV": 1.36, "magnetic_order": "none"}, "notes_on_the_results": {"notes": ["With 2% less and more volume (steps of 0.02 in ln V), and the shape and atoms relaxed, the pressure changes by +0.65 and −0.56 GPa, which is a bulk modulus of 30.3 GPa. Each 1% of volume changes a by 0.17% and c by 0.65%.", "The r²SCAN gap changes by +23 meV when squeezed and by −23 meV when stretched, so dE/d ln V is −1.17 eV and dE/dP is 38.6 meV per GPa.", "The gap stays direct, so the least direct gap has nearly the same slope."]}, "run_times": {"this_property": ["r²SCAN relaxation in a fixed cell, 5 runs (18 atoms, 5×5×5 k-mesh): from 4 s (2 steps) to 12 s (4 steps) on 16 vCPUs, summing to 34 s.", "r²SCAN single point with band energies, 3 runs (18 atoms, 3×3×3 k-mesh, bands at 13 k-points): 10 to 13 s each on 4 vCPUs (Intel Xeon), summing to 33 s.", "Together these used 11 vCPU-minutes."]}}